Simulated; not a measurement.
{"formula": "ZnMoF6", "space_group": "P-31c", "property": "relaxed structure and formation energy", "method": {"name": "r²SCAN+U (U = 2.7 eV on Mo)", "program": "dft", "known_error": "On oxides and halides with a U in our tests, it missed measured formation enthalpies by 0.03 eV per atom and volumes by 1% on average. Its competing phases and elements may have used any of our builds. Put on one zero, their energies agreed within 0.13 meV per atom in nine of ten, but about one magnetic run in fifty ended in another state."}, "notes": ["A learned potential took the relaxation's first steps, and DFT finished it. No distortion of lower symmetry was looked for, except any that an order of spins or orbitals brings, so the crystal may be unstable against one.", "The hull is built from a list of measured and predicted phases of these elements, in the same method. Most of those were relaxed by a learned potential and then loosely by DFT, which in a few left the potential's cell as it was.", "The energies of the metals with a U, and of O₂, F₂ and Cl₂, each have a shift that is fitted to measured formation enthalpies.", "In our tests on fluorides of Cr and Co, the method favoured the metal's higher valence by about 0.2 eV per metal atom, which bears on the energy above the hull.", "The formation energy is relative to hcp Zn, Mo's fitted energy and F₂'s fitted energy.", "Its gap is called direct or indirect in the zone of the magnetic cell, which is twice as large as the crystal's primitive cell and folds its bands.", "The gap in r²SCAN+U may be too narrow, but a U on Mo or W can also open a gap in a crystal that is really a metal.", "r²SCAN+U can choose the wrong magnetic order, or give one to a crystal that really has none."], "caution": "Some of these results are doubtful; see the notes after them.", "structure": {"cell": {"a": 4.979, "c": 9.565}, "sites": [["Zn", "2c", "1/3", "2/3", 0.25], ["Mo", "2b", 0, 0, 0], ["F", "12i", 0.0235, 0.3269, 0.1237]], "relaxed_in": "r²SCAN+U (U = 2.7 eV on Mo)", "before_relaxation": {"source": "a calculated one from the Alexandria database", "space_group": "P-31c", "cell": {"a": 5.137, "c": 9.725}, "sites": [["Zn", "2c", "1/3", "2/3", 0.25], ["Mo", "2b", 0, 0, 0], ["F", "12i", 0.0318, 0.3273, 0.1235]]}}, "values": {"formation_energy_eV_per_atom": -2.68, "energy_above_hull_meV_per_atom": 6, "band_gap_eV": 1.85, "gap_is_direct": false, "least_direct_gap_eV": 1.89, "density_g_per_cm3": 4.45, "volume_Å3_per_atom": 12.84, "magnetic_order": "antiferromagnetic", "kind_of_order_is_decided_in_this_method": false, "net_moment_μB_per_formula_unit": 0.0, "dimensions_of_bonding": 3, "is_polar": false, "nearest_neighbours_Å": {"Mo–F": 1.97, "Zn–F": 2.02}, "neighbours": {"Zn": "6 F at 2.02 Å [ZnF₆ octahedron, angles 87 to 97°]", "Mo": "6 F at 1.97 Å [MoF₆ octahedron]", "F": "1 Mo at 1.97 Å and 1 Zn at 2.02 Å (Mo–F–Zn 139°)"}, "shortest_distances_of_other_pairs_Å": {"Zn–Mo": 3.74}, "lowest_mixture_of_other_formulas": [{"formula": "ZnMo2F12", "space_group": "P-1", "share_of_atoms": 0.469, "formation_energy_eV_per_atom": -2.623, "structure_is_by_analogy": true}, {"formula": "ZnF2", "space_group": "P4_2/mnm", "share_of_atoms": 0.281, "formation_energy_eV_per_atom": -2.605, "structure_is_from": "the Materials Project"}, {"formula": "MoF3", "space_group": "R-3c", "share_of_atoms": 0.25, "formation_energy_eV_per_atom": -2.795, "structure_is_from": "the Materials Project"}], "energy_above_that_mixture_meV_per_atom": -19}, "notes_on_the_results": {"notes": ["The lowest orders that were compared lie within 1 meV per magnetic atom of each other, so in this method the crystal would order only below about 10 K, if at all, unless other pairs of spins couple more strongly.", "Through its 6 F, Zn shares corners with 6 Mo. Through its 6 F, Mo shares corners with 6 Zn.", "The crystal lies 6 meV per atom above another structure of this formula, one from the Materials Project in space group R-3. That structure has a formation energy of −2.686 eV per atom and 13.0 Å³ per atom, and is listed with 8 atoms in its primitive cell. On its own mesh of k-points, that structure's gap is 1.9 eV in r²SCAN+U (a full calculation may find another magnetic order, and a gap that differs by about 1 eV).", "The magnetic order is undecided, since the lowest states are too close to rank with confidence.", "The gap depends on the order: in r²SCAN+U and on the same k-points, another state, with a net moment of 2.0 μB per formula unit, has a gap that is 0.06 eV narrower.", "Occupations of the d shells' natural orbitals, out of 1 for each spin, with U = 2.7 eV on Mo: Mo, majority 0.97 × 2, 0.29 × 2, 0.22 and minority 0.26 × 2, 0.18, 0.14 × 2.", "The electrons with a U may settle in several states, and this is the lowest that a search found in this cell."]}, "run_times": {"relaxation_and_ground_state": ["The learned potential PET-MAD, first guess at the structure, which DFT may not use (16 atoms): 34 s on 4 vCPUs (AMD EPYC).", "r²SCAN+U single point, 8 runs (spin-polarised): from 8 s (16 atoms, 48 k-points) to 18 s (32 atoms, 16 k-points, light settings) on 4 vCPUs (AMD EPYC), summing to 99 s.", "r²SCAN+U single point, 7 runs (spin-polarised): from 9 s (32 atoms, 24 k-points, light settings) to 29 s (32 atoms, 128 k-points) on 16 vCPUs (AMD EPYC), summing to 1.9 min.", "r²SCAN+U search for the lowest filling of the orbitals, 2 runs (spin-polarised, light settings): 14 s (32 atoms, 12 k-points) and 71 s (16 atoms, 18 k-points) on 4 vCPUs (AMD EPYC).", "r²SCAN+U relaxation (16 atoms, 48 k-points, spin-polarised, 6 steps): 9 s on 16 vCPUs (AMD EPYC).", "r²SCAN+U single point (16 atoms, 48 k-points, light settings): 8 s on 4 vCPUs (AMD EPYC).", "r²SCAN+U single point with band energies, 2 runs (32 atoms, 128 k-points, spin-polarised): 25 s (bands at 10 k-points) and 49 s (bands at 70 k-points) on 16 vCPUs (AMD EPYC).", "Together these used 67 vCPU-minutes."]}}